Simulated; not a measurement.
{"formula": "Cs3Re2OCl10", "space_group": "I4/mmm", "property": "a calculation that gave no result", "of": {"calculation": "a fit to the energies of spin orders", "settings": {"transition": "Néel"}}, "method": {"name": "a fit to the energies of spin orders, for the crystal as relaxed in r²SCAN+rVV10", "program": "The DFT code for the ground state"}, "notes": ["The remaining notes are on the crystal's structure and ground state.", "Without a U, the gap in r²SCAN+rVV10 of a compound with moments on an open d shell can be several times too narrow.", "The magnetic orders were compared without spin–orbit coupling, which is strong on Re, and can change which is lowest.", "r²SCAN+rVV10 can choose the wrong magnetic order, or give one to a crystal that really has none."], "caution": "The crystal's structure or ground state is in some doubt; see the notes after the results.", "structure": {"cell": {"a": 7.38, "c": 17.305}, "sites": [["Cs", "2a", 0, 0, 0], ["Cs", "4d", 0, 0.5, 0.25], ["Re", "4e", 0, 0, 0.3938], ["O", "2b", 0, 0, 0.5], ["Cl", "4e", 0, 0, 0.2555], ["Cl", "16m", 0.2257, 0.2257, 0.3891]], "relaxed_in": "r²SCAN+rVV10", "starting_structure": "a measured one from the Crystallography Open Database"}, "ground_state": {"method": "r²SCAN+rVV10", "program": "dft", "energy_above_hull_meV_per_atom": 45, "magnetic_order": "antiferromagnetic"}, "notes_on_the_results": {"notes": ["Like atoms have unlike moments in this crystal, so its orders don't differ by their spins' directions alone.", "The remaining notes are on the crystal's structure and ground state.", "A distortion to a lower symmetry shifts atoms by up to 0.03 Å, which is averaged out in the structure that is given.", "The ground state's band edges weren't searched for again with spin–orbit coupling, so its gap with that may be too wide."]}}